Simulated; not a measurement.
{"formula": "KEuBr3", "space_group": "R-3", "property": "band gap", "method": {"name": "HSE06, without phonons or spin–orbit coupling", "program": "our DFT code", "known_error": "In our tests on three rock-salt chalcogenides of divalent europium, HSE06's gap was 1 to 1.5 eV narrower than the measured one, and we have no test on its other compounds."}, "notes": ["With divalent europium this gap depends on the code: VASP's is usually about 0.3 eV narrower than our DFT code's.", "HSE06 with spin–orbit coupling isn't set up here for magnets.", "The remaining notes are on the crystal's structure and ground state.", "r²SCAN can make the volume of a compound of divalent Eu 5% too small.", "r²SCAN puts europium's filled 4f states too high, so the real gap may be much wider than r²SCAN's.", "r²SCAN+rVV10 can choose the wrong magnetic order, or give one to a crystal that really has none."], "caution": "The crystal's structure or ground state is in some doubt; see the notes after the results.", "values": {"band_gap_eV": 3.3, "gap_type": "direct", "valence_top_at": "Γ", "conduction_bottom_at": "Γ", "least_direct_gap_eV": 3.3, "band_gap_with_spin_orbit_eV": null}, "structure": {"cell": {"a": 7.841, "c": 21.135}, "sites": [["K", "6c", 0, 0, 0.1408], ["Eu", "6c", 0, 0, 0.3435], ["Br", "18f", 0.0195, 0.3853, 0.9185]], "relaxed_in": "r²SCAN+rVV10", "starting_structure": "a calculated one from the Open Quantum Materials Database"}, "ground_state": {"method": "r²SCAN+rVV10", "program": "our DFT code", "energy_above_hull_meV_per_atom": 53, "band_gap_eV": 1.25, "magnetic_order": "ferromagnetic", "kind_of_order_is_decided_in_this_method": false}, "notes_on_the_results": {"notes": ["Both edges belong to the majority spin.", "The remaining notes are on the crystal's structure and ground state.", "Another structure of this formula, one built by analogy with a form of KCaBr₃, in space group Cmcm, lies 28 meV per atom below the crystal.", "The magnetic order is undecided, since the lowest states are too close to rank with confidence.", "The gap depends on the order: in r²SCAN+rVV10 and on the same k-points, another state, with opposed spins and no net moment, has a gap that is 0.08 eV wider."]}, "run_times": {"this_property": ["Our DFT code, HSE06 single point with band energies (10 atoms, 25 k-points, bands at 3 k-points, spin-polarised): 25 s on 16 vCPUs (Intel Xeon)."]}}